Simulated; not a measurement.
{"formula": "Mg2GaSi", "space_group": "P2_1/m", "property": "optical response and colour of a metal", "method": {"name": "r²SCAN", "program": "dft", "known_error": "In our tests on 21 metals, its reflectance near 633 nm missed the measured one by 4 percentage points in the median, but by 19 to 28 in copper, TiN and AuAl₂, and in an earlier test by 38 in VN."}, "notes": ["The spectrum is that of independent particles, without local fields or spin–orbit coupling. The free electrons' damping isn't calculated, but taken as 0.1 eV. The transitions between bands are smeared by 0.1 eV, and their lifetimes, which would smooth peaks and dips, are left out.", "A reflectance is a flat surface's at normal incidence, and the colour is that of its mirror reflection in daylight. They and ε are means over polarisations. The film is free-standing and has that mean ε, and the sunlight is AM1.5G. The sphere is far smaller than the wavelength, and a value for a range is a mean over photon energy.", "The lowest plasmon is taken as the first energy at which ε₁ rises through zero with an ε₂ under 2, or under 5 if that zero is sharp. The strongest peak of energy loss can lie far higher. Over 8 eV ε₁ often grazes zero, so the plasmon can be many eV wide, and another zero could have counted. Its energy hasn't been tested against measurement."], "structure": {"cell": {"a": 5.194, "b": 3.915, "c": 7.784, "beta": 104.09}, "sites": [["Mg", "2e", 0.2008, 0.25, 0.4293], ["Mg", "2e", 0.7113, 0.25, 0.9317], ["Ga", "2e", 0.6263, 0.25, 0.2895], ["Si", "2e", 0.1387, 0.25, 0.7896]], "relaxed_in": "r²SCAN", "starting_structure": "a calculated one from the Alexandria database"}, "values": {"unscreened_plasma_energy_of_free_electrons_eV": 4.99, "least_unscreened_plasma_energy_over_polarisations_eV": 3.98, "polarisation_of_plasmon_and_onset": "in the direction in which the crystal conducts best", "lowest_plasmon_eV": 14.12, "interband_onset_eV": null, "reflectance_percent": {"450 nm": 61, "550 nm": 53, "633 nm": 46, "650 nm": 45}, "permittivity_at_633_nm": {"ε1": 21, "ε2": 14}, "interband_ε2": {"0.5 eV": 6.2, "0.75 eV": 6.8, "1 eV": 5.3, "1.25 eV": 5.8, "1.5 eV": 7.9, "2 eV": 15, "3 eV": 37, "5 eV": 6.1}, "colour_CIELAB": {"L*": 78, "a*": -4, "b*": -8, "C*": 9}, "sunlight_absorbed_by_an_opaque_piece_percent": 47, "daylight_through_a_10_nm_film_percent": 15, "width_of_hyperbolic_range_eV": 0.07, "absorption_of_a_small_sphere_in_water_um2_per_um3": {"400 to 700 nm": 5.9, "700 to 1350 nm": 6.8}, "mean_interband_ε2_from_800_to_2500_nm": 6.4}, "ground_state": {"method": "r²SCAN", "program": "dft", "energy_above_hull_meV_per_atom": 54, "magnetic_order": "none"}, "notes_on_the_results": {"notes": ["The free electrons' plasma energy is 4.99 eV (5.9 at 38° from c, 4.9 along b and 4.0 at 24° from a). The plasmon is given for light polarised in the direction in which the crystal conducts best. That polarisation's ε₁ first rises through zero at 1.38 eV, but with an ε₂ of 7.6 that is too damped to count as a plasmon. The lowest zero that is sharp, or has little loss, is the plasmon at 14.12 eV.", "Up to 8 eV, the mean ε₂ of the transitions between bands has a local peak of 39 at 2.6 eV. For light polarised in the direction in which the crystal conducts best, the ε₂ of the transitions between bands is already over 1 at 0.3 eV, the lowest energy that is looked at, so no onset is given. A clear window, in which it stays under 1 just above the plasmon, is looked for only where the plasmon lies under 5 eV.", "At 633 nm, by axis, ε is 12 + 11i at 36° from c, 23 + 15i at 22° from a and 27 + 17i along b. Depending on the polarisation, the reflectance runs from 39 to 50%, a contrast of 11 points.", "Between 0.5 and 5 eV, a small sphere of it in water absorbs with its most prominent peak at 1.26 eV, where its cross-section for each volume is 8.9 μm² per μm³ and ε is −3.8 + 6.9i for the polarisation that absorbs most. By 5 eV that cross-section has risen further, to 55. The sphere's plasmon needs ε₁ near −3.5 and a small ε₂.", "From 1.12 eV to 1.19 eV the crystal is hyperbolic: ε₁ is negative for one polarisation and positive for another, and in both larger in size than ε₂. The loss matters least at 1.16 eV, where ε is −8.3 + 6.7i at 39° from c and 9.1 + 7.7i at 24° from a. Its lower end is set by the positive ε₁, and just beyond it ε is 7.5 + 7.8i at 24° from a. Its upper end is set by the negative ε₁, and just beyond it ε is −6.3 + 6.7i at 39° from c.", "The remaining notes are on the crystal's structure and ground state.", "Another structure of this formula, one built by analogy with a form of Ca₂GaSi, in space group Amm2, lies 7 meV per atom below the crystal."]}, "run_times": {"this_property": ["r²SCAN single point with independent-particle optics (8 atoms, 420 k-points, 210-point k-mesh for the optics, 83 bands, k·p interpolation between the k-points): 2.7 min on 4 vCPUs (Intel Xeon)."]}}